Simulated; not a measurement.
{"formula": "C4H20N18O2", "space_group": "P-1", "property": "band gap", "method": {"name": "HSE06, without phonons or spin–orbit coupling, but for the values that name the coupling", "program": "dft", "known_error": "In our tests on crystals of molecules or rare-gas atoms, HSE06's gap was 2 to 4.6 eV narrower than our G₀W₀'s and 3.8 narrower than one measured band gap, though 0.3 above one edge of absorption."}, "notes": ["Coordinates of k are in the reciprocal axes of the conventional cell."], "caution": "The crystal's structure or ground state is in some doubt; see the notes after the results.", "structure": {"cell": {"a": 7.493, "b": 7.369, "c": 7.949, "alpha": 79.93, "beta": 68.85, "gamma": 61.81}, "sites": [["C", "2i", 0.0615, 0.4313, 0.4239], ["C", "2i", 0.4112, 0.7018, 0.312], ["H", "2i", 0.0968, 0.8949, 0.3617], ["H", "2i", 0.0828, 0.7101, 0.1558], ["H", "2i", 0.2074, 0.823, 0.7008], ["H", "2i", 0.2068, 0.1594, 0.9787], ["H", "2i", 0.2051, 0.8492, 0.0354], ["H", "2i", 0.2581, 1.0146, 0.602], ["H", "2i", 0.2686, 0.4733, 0.7768], ["H", "2i", 0.398, 0.9912, 0.8424], ["H", "2i", 0.4097, 0.4698, 0.9152], ["H", "2i", 0.4417, 0.2866, 0.516], ["O", "2i", 0.2419, 0.0736, 0.8788], ["N", "2i", 0.0137, 0.5767, 0.7026], ["N", "2i", 0.1526, 0.2775, 0.1843], ["N", "2i", 0.2306, 0.899, 0.5809], ["N", "2i", 0.2253, 0.7777, 0.2819], ["N", "2i", 0.2191, 0.7261, 0.1226], ["N", "2i", 0.2671, 0.296, 0.3909], ["N", "2i", 0.3193, 0.2019, 0.2397], ["N", "2i", 0.4179, 0.7617, 0.4577], ["N", "2i", 0.4094, 0.4354, 0.7974]], "relaxed_in": "r²SCAN+rVV10", "starting_structure": "a calculated one from the Materials Cloud three-dimensional crystals database, as copied in the data set Massive Atomic Diversity"}, "values": {"band_gap_eV": 5.52, "gap_type": "indirect", "valence_top_at": "zone-boundary point k = (0.5, 0, 0.5)", "conduction_bottom_at": "zone-boundary point k = (0, 0.5, 0)", "least_direct_gap_eV": 5.61, "least_direct_gap_at": "zone-boundary point k = (0, 0.5, 0.5)", "band_gap_with_spin_orbit_eV": 5.52}, "ground_state": {"method": "r²SCAN+rVV10", "program": "dft", "energy_above_hull_meV_per_atom": 198, "band_gap_eV": 4.37, "magnetic_order": "none"}, "notes_on_the_results": {"notes": ["Spin–orbit coupling doesn't change the gap in r²SCAN on this structure, and so is taken not to change HSE06's.", "The remaining notes are on the crystal's structure and ground state.", "The crystal's relaxation moved far from the starting structure."]}, "run_times": {"this_property": ["HSE06 single point with band energies (44 atoms, 3×3×3 k-mesh, bands at 7 k-points): 23 s on 16 vCPUs (AMD EPYC).", "r²SCAN single point, 2 runs (44 atoms): 4 s (3×3×3 k-mesh) and 11 s (120 k-points) on 16 vCPUs (AMD EPYC).", "r²SCAN single point with band energies, 3 runs (44 atoms, 3×3×3 k-mesh): from 6 s (bands at 52 k-points) to 15 s (bands at 15 k-points) on 16 vCPUs, summing to 33 s.", "r²SCAN+SOC single point with band energies (44 atoms, 3×3×3 k-mesh, with a search for the band edges over many further k-points): 14 s on 16 vCPUs (AMD EPYC).", "Together these used 23 vCPU-minutes.", "Of these, the runs added for a study of the band edges with spin–orbit coupling (methods run: r²SCAN, r²SCAN+SOC) used 17 vCPU-minutes.", "A calculation may also rest on runs that weren't added for it."]}}